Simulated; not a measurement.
{"material": "amorphous Ta₇₄Si₁₈Ge₈ oxide", "nominal_atomic_percent": {"Ge": 2.37, "O": 70.33, "Si": 5.34, "Ta": 21.96}, "how_its_cells_were_made": "The learned potential PET-MAD-S 1.6 cooled 6 melts of about 100 atoms (starting temperature 4100 to 4500 K) at 90 to 98 K/ps, with its pressure corrected to DFT's, to 45% of their starting temperature, and then to 300 K in a few ps. VASP, in r²SCAN+rVV10 without spin, then relaxed each glass's atoms and volume at 0 K. Springs kept the hot anions from pairing. So fast a quench leaves more disorder than a real glass has, and the composition may really crystallise or unmix.", "cell": "Number 2 of 6. One cell's values scatter about the glass's.", "atoms_in_the_cell": {"Ge": 3, "O": 71, "Si": 5, "Ta": 22}, "structure": {"method": "A learned potential's quench, last relaxed in r²SCAN+rVV10 by our DFT code.", "cubic_cell_side_angstrom": 11.07, "positions_angstrom": {"Ge": [[3.38, 1.12, 7.25], [2.23, 0.09, 3.96], [10.24, 7.84, 1.38]], "O": [[1.53, 6.49, 3.32], [10.31, 4.48, 2.24], [3.9, 9.03, 7.21], [9.14, 3.07, 0.51], [0.17, 1.96, 1.57], [9.74, 10.84, 8.5], [7.24, 8.25, 2.88], [7.41, 6.11, 7.8], [0.56, 5.15, 6.33], [0.38, 10.47, 6.43], [4.87, 7.92, 9.19], [2.51, 1.05, 0.35], [9.9, 3.54, 4.68], [2.05, 0.34, 8.08], [6.3, 4.32, 5.18], [4.96, 2.2, 4.9], [7.04, 10.2, 9.4], [6.06, 3.84, 8.94], [4.94, 0.31, 7.53], [6.91, 1.94, 0.16], [2.33, 7.61, 10.28], [4.72, 3.41, 0.15], [2.92, 7.0, 6.43], [10.86, 6.25, 8.66], [2.11, 1.79, 3.58], [3.8, 2.41, 8.44], [9.96, 1.39, 6.33], [1.43, 4.04, 4.25], [10.32, 1.36, 3.74], [1.35, 8.56, 7.96], [9.07, 3.94, 7.11], [8.94, 0.46, 10.89], [10.02, 7.72, 3.18], [5.98, 7.27, 0.54], [1.65, 3.89, 1.68], [7.67, 2.22, 5.65], [2.74, 2.33, 6.13], [10.91, 9.25, 10.1], [8.7, 8.25, 8.8], [5.68, 6.86, 5.62], [8.84, 9.95, 4.53], [0.3, 1.28, 9.87], [6.76, 4.59, 1.43], [3.47, 4.96, 5.07], [8.5, 5.13, 10.06], [4.42, 10.34, 10.2], [2.31, 4.74, 8.43], [10.91, 6.65, 0.18], [4.57, 5.52, 7.96], [0.71, 10.27, 3.96], [5.49, 6.05, 3.17], [8.43, 2.54, 9.15], [2.92, 8.48, 4.3], [3.8, 8.81, 1.17], [6.85, 2.54, 3.18], [6.42, 8.51, 7.44], [4.19, 3.58, 2.62], [2.88, 10.38, 2.55], [0.08, 4.08, 10.26], [2.56, 3.61, 10.56], [0.82, 7.74, 5.52], [3.27, 6.46, 1.56], [2.88, 10.8, 5.56], [0.84, 8.56, 1.69], [9.08, 8.94, 0.64], [8.77, 6.38, 1.33], [4.06, 5.59, 10.56], [5.0, 0.96, 1.63], [7.8, 6.14, 4.09], [0.38, 2.7, 7.8], [8.59, 7.79, 6.13]], "Si": [[6.46, 2.77, 4.72], [6.27, 5.8, 4.57], [7.86, 7.66, 7.56], [9.18, 2.83, 5.92], [8.42, 1.95, 10.65]], "Ta": [[0.55, 4.56, 8.13], [5.39, 9.89, 8.6], [0.08, 3.12, 3.21], [8.54, 8.04, 4.21], [2.42, 8.05, 2.56], [0.65, 7.73, 9.49], [6.92, 6.49, 1.92], [0.16, 0.8, 7.96], [8.97, 9.84, 9.97], [4.11, 4.04, 9.21], [1.1, 2.38, 0.05], [3.29, 3.17, 4.53], [3.29, 4.51, 1.15], [9.8, 4.86, 0.41], [7.79, 4.33, 8.56], [4.15, 7.44, 10.89], [5.98, 2.82, 1.49], [10.3, 11.02, 4.9], [1.74, 6.01, 5.13], [4.7, 7.18, 7.2], [2.06, 8.97, 6.24], [3.79, 10.92, 0.88]]}}, "density": {"method": "The volume that VASP's r²SCAN+rVV10 gave after the learned potential's quench.", "known_error": "It was 4% from the measured density (root mean square) in 45 oxide glasses and dense films.", "g_per_cm3": 6.7}, "thermal_conductivity": {"method": "Calculated by the harmonic theory of Allen and Feldman, in r²SCAN+rVV10 without spin, by our plane-wave PAW DFT code. That relaxed the cell's atoms again at its volume, to 0.003 eV/Å, and found its force constants by perturbation theory, at 500 eV and Γ. They were interpolated to 4×4×4 wavevectors, with the long-ranged forces of the Born charges. A mode's diffusivity sums its couplings to the others by the heat flux, and we gave that sum's delta function a Gaussian's standard deviation of 1.2 meV, which is four spacings of the lower half of the modes. The modes have Bose–Einstein statistics, and the structure is frozen at every temperature. Anharmonicity, the long free paths of sound waves, any electrons' heat and a film's interfaces are left out.", "known_error": "It usually reads low, and it failed its check on films. For about 55 bulk oxide glasses at room temperature, it gave a median 0.8 of the measured value, and 0.65 to 1.1 for eight in ten. About a quarter of those were measured as diffusivities, which we multiplied by our own heat capacities. For 19 oxide and nitride films the median was 0.8 too, but that range was 0.5 to 1.6, and it predicted the changes between one laboratory's films no better than assuming none. In–Zn and In–Ga–Zn oxides read 0.45 to 0.75, and no oxide of Hf or Zr could be checked. Other temperatures are nearly unchecked, and the cold values can be much lower still, as Si₃N₄'s was at 100 K.", "at_300_k_w_per_m_k": 0.695, "along_x_y_and_z_at_300_k_w_per_m_k": [0.622, 0.703, 0.759], "by_temperature_w_per_m_k": {"100 K": 0.367, "150 K": 0.492, "200 K": 0.58, "250 K": 0.645, "300 K": 0.695, "400 K": 0.762, "500 K": 0.803, "600 K": 0.829}}, "dielectric_response": {"method": "Perturbation theory in r²SCAN+rVV10 by our DFT code, on a shifted 2×2×2 mesh, with the ions' part from the harmonic modes at Γ. One soft mode can dominate that part in a cell.", "known_error": "These weren't themselves checked against measurements. In 356 oxide cells both constants were a median 2% above those of a method in VASP, whose static constant erred by about 25% against measured oxides. That one was 1.6 to 1.8 times too high for five of nine films with much La or Zr, and only 0.4 to 0.6 of the four highest measured constants, those of Nb₂O₅, SrTa₂O₆, LaLuO₃ and a bismuth borate.", "electronic_dielectric_constant": 3.96, "static_dielectric_constant": 15.6, "mean_born_charges_e": {"Ge": 4.18, "O": -2.31, "Si": 3.87, "Ta": 6.01}}, "run_times": ["r²SCAN+rVV10 relaxation, perturbation theory with a field and Allen–Feldman sums in our DFT code (101 atoms): 623 s on 16 vCPUs (AMD EPYC)."]}